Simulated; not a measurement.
{"formula": "Y6Bi2TeSe3", "space_group": "C2/m", "property": "Bader charges", "method": {"name": "r²SCAN+rVV10, with Bader's analysis of the density", "program": "our DFT code", "known_error": "In our tests on over 100 crystals, our DFT code's and VASP's mean charges of an element differed by 0.01 e in the median, and by about 0.3 e at most, in perchlorates, where our DFT code's match a calculation with all the electrons."}, "notes": ["A Bader charge is not an oxidation state: in a salt it's usually smaller, and in an alloy it also counts how the atoms share the space.", "Our own script averages the atoms' charges, and gives any maximum of the density on a bond between two like atoms of a non-metal or metalloid to those atoms.", "Electrons between the atoms, as in an electride, count as an atom's unless the density has a maximum there.", "The values leave out spin–orbit coupling."], "values": {"mean_charges_e": {"Y": 1.68, "Bi": -1.74, "Te": -1.49, "Se": -1.7}, "mean_basin_volumes_Å3": {"Y": 16.8, "Bi": 41.7, "Te": 40.1, "Se": 32.8}}, "structure": {"cell": {"a": 18.503, "b": 4.229, "c": 8.489, "beta": 103.78}, "sites": [["Y", "4i", 0.1619, 0, 0.5956], ["Y", "4i", 0.173, 0, 0.0723], ["Y", "4i", 0.495, 0, 0.268], ["Bi", "4i", 0.334, 0, 0.6677], ["Te", "2a", 0, 0, 0], ["Se", "2c", 0, 0, 0.5], ["Se", "4i", 0.334, 0, 0.1658]], "relaxed_in": "r²SCAN+rVV10", "starting_structure": "a calculated one from the Alexandria database"}, "ground_state": {"method": "r²SCAN+rVV10", "program": "our DFT code", "energy_above_hull_meV_per_atom": 32, "magnetic_order": "none"}, "run_times": {"this_property": ["Our DFT code, r²SCAN+rVV10 single point with Bader charges (12 atoms, 288 k-points): 31 s on 16 vCPUs (AMD EPYC)."]}}